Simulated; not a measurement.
{"formula": "Na2AuSb2", "space_group": "C2/m", "property": "plasma frequency and Fermi velocity", "method": {"name": "r²SCAN+rVV10", "program": "The DFT code and BoltzTraP2 26.3.1", "known_error": "In our tests on 28 metals, its plasma frequencies missed the measured ones by 13% in the median and were mostly too high, most of all in the magnets Fe and FeSn, at 1.7 and 2.6 times the measured."}, "notes": ["BoltzTraP2 interpolated the bands from 642 irreducible k-points. The sums over the Fermi surface are at 300 K, without spin–orbit coupling. The plasma frequency is Drude's, unscreened. All electrons are taken to have one mean free path λ, which isn't calculated. Correlations that make electrons heavier are left out."], "structure": {"cell": {"a": 11.227, "b": 4.656, "c": 11.124, "beta": 117.67}, "sites": [["Na", "4i", 0.0005, 0, 0.3205], ["Na", "4i", 0.1871, 0, 0.1112], ["Au", "4i", 0.278, 0, 0.6633], ["Sb", "4i", 0.358, 0, 0.4465], ["Sb", "4i", 0.4782, 0, 0.1143]], "relaxed_in": "r²SCAN+rVV10", "starting_structure": "a calculated one from the Alexandria database"}, "values": {"plasma_frequency_eV": 3.09, "rms_fermi_velocity_1e5_m_per_s": 5.66, "resistivity_times_mean_free_path_1e-16_ohm_m2": 30.1, "lowest_plasma_frequency_eV": 2.29, "highest_plasma_frequency_eV": 3.7, "resistivity_times_mean_free_path_along_best_axis_1e-16_ohm_m2": 21.6, "resistivity_times_mean_free_path_along_worst_axis_1e-16_ohm_m2": 52.4}, "ground_state": {"method": "r²SCAN+rVV10", "program": "dft", "energy_above_hull_meV_per_atom": 18, "magnetic_order": "none"}, "notes_on_the_results": {"notes": ["The plasma frequency is 3.70 eV along b, 3.13 at 3° from the normal to the bc plane and 2.29 at 3° from c, with a root mean square of 3.09. On their own k-mesh, these sums have 0.29 states per eV and atom at the Fermi level.", "The resistivity times λ is 21.6 × 10⁻¹⁶ Ω m² along b, 29.2 at 6° from the normal to the bc plane and 52.4 at 6° from c, with a harmonic mean of 30.1."]}, "run_times": {"this_property": ["r²SCAN+rVV10 single point with band energies, 5 runs (10 atoms, 200 k-points): from 17 s (bands at 86 k-points) to 50 s (bands at 642 k-points) on 16 vCPUs (Intel Xeon), summing to 2.7 min.", "BoltzTraP2, band interpolation and Boltzmann transport, 3 runs (10 atoms, 4 bands): from 3 s (86 irreducible k-points) to 5 s (642 irreducible k-points) on 4 vCPUs (AMD EPYC), summing to 11 s.", "Together these used 44 vCPU-minutes."]}}